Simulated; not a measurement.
{"material": "amorphous SiO₂/largely crystalline HfO₂ with an oxide layer of 50% Lu and 50% Sc", "family": "dipole layers between amorphous silica and largely crystalline hafnia", "design": {"dopant": "Sc", "codopant": "Lu", "share": 50}, "added_cations_1e14_per_cm2": {"Lu": 3.63, "Sc": 3.63}, "method": "Learned potentials made this structure. NEP89 quenched the two films, and PET-MAD relaxed them, and then, with every mass set to 25 u, melted the middle of the stack at 5000 K, held it at 3200 K for 4.5 ps, cooled it to 1400 K in 9 ps and then to 100 K, and relaxed it. r²SCAN at 500 eV (PAW, Γ point, dipole correction) then relaxed it for up to 12 steps, towards 0.12 eV/Å. Atoms tagged 0 stayed where the potentials put them, and those tagged 2 moved as one body. The undoped stacks' and crystalline oxides' values were calculated beforehand in the DFT code, with the same PAW files. A threshold shift is the vacuum step of a blank, which is the same stack with a layer of HfO₂, less this stack's.", "check_against_measurements": "This method missed its check: for six elements, differences between mean shifts were 0.32 V off, where 0.25 was allowed and predicting no change gives 0.44. That supports a large change's direction, and not its size. The other quantities are unchecked. No measured shift was compared for Lu. Measured with Sc alone, in other stacks: −0.05 V for a whole film of its oxide, with fixed charge taken out (Adachi et al., ECS Transactions 11(4), 157, 2007).", "limits": "There is no silicon channel, gate metal or fixed charge, and the layer was put at the interface by hand. The potentials have no explicit long-range electrostatics. PET-MAD's energies favour large dipoles more than r²SCAN's do, so it probably exaggerates differences between layers. The slab's free faces can set its gap. The melt's height is fixed by an assumed volume for each oxide, which the added thickness mostly repeats.", "note": "This is one small glass. Its step scatters from glass to glass by 0.6 to 1.2 V, depending on the layer, so only the mean of many is a prediction. A state's shares are as the DFT code divides it among the atoms, and another division would give other shares.", "zero_of_the_shifts": "The blank only adds HfO₂ to HfO₂, which should shift nothing, yet its vacuum step lies 0.26 ± 0.05 V from that of the stack with no layer, for an unknown cause. So the zero of these shifts is unsure by about that much, and those from the blank were mostly more negative than the measured ones. This layer's mean shift is negative from the blank and positive from the stack with no layer, so the calculation doesn't show which way it moves a threshold.", "threshold_shift_of_all_cells_V": {"mean": -0.151, "standard_error": 0.079, "cells": 128, "mean_from_the_stack_with_no_layer": 0.113}, "r2SCAN": {"vacuum_step_hafnia_less_silica_eV": -0.605, "slab_gap_eV": 3.986, "highest_filled_state_shares": {"O": 0.95, "Si": 0.0, "Hf": 0.05, "Sc": 0.0, "Lu": 0.0}, "lowest_empty_state_shares": {"O": 0.45, "Si": 0.01, "Hf": 0.44, "Sc": 0.09, "Lu": 0.01}, "threshold_shift_V": -1.256, "largest_force_left_eV_per_angstrom": 0.097, "dopants": {"Lu": {"effective_coordination_number": 5.35, "oxygen_bond_angstrom": 2.211, "share_of_its_oxygens_on_Si": 0.4, "share_of_its_oxygens_on_Hf": 0.75}, "Sc": {"effective_coordination_number": 4.61, "oxygen_bond_angstrom": 2.05, "share_of_its_oxygens_on_Si": 0.11, "share_of_its_oxygens_on_Hf": 0.89}}, "Si_O_Si_bridges": 43, "oxygens_on_one_Si": 10, "O_O_bonds": 0}, "structure_from_the_learned_potentials": {"cell_angstrom": [10.5, 10.5, 29.0], "elements": "O O O O Si O Si O O O O O Si O O Si Si Si O Si Si O O O Si O Si O O Si O O O Si O O O O O Si Si O O Si O O O O O Si Si O O O O O O Si Si O Si O O O Si Si O O Si O O Si O Hf Hf O O O O O O O O O O O O Hf O O Hf Hf O O O Hf Hf O O Hf O Hf Hf O Hf Hf Hf Hf O O Hf O Hf O O O O O O O O O O Hf O O O O Hf Hf Hf Hf O O O O Hf O Hf O O Hf O O O Sc O O Lu O Sc Lu O O Sc O O Sc O O O O Lu Lu", "tags": "01001111001000010100011011110001001000001110110010001011111100011010110121211222221112211222122211121112112111222212111121112122211212222221211111111111111111111111", "positions_angstrom": [[7.958, 3.794, 7.729], [6.175, 8.646, 10.168], [5.118, 6.359, 5.429], [9.864, 5.05, 6.178], [2.873, 9.729, 9.634], [0.755, 2.852, 9.829], [3.588, 4.545, 11.107], [7.081, 2.331, 11.924], [9.252, 0.925, 7.88], [0.346, 1.408, 5.747], [7.131, 4.94, 12.056], [6.62, 9.999, 7.743], [1.799, 3.466, 8.691], [5.679, 4.941, 7.518], [5.818, 0.955, 5.57], [1.147, 8.368, 11.707], [1.825, 1.175, 6.425], [6.283, 8.752, 11.78], [1.164, 7.209, 6.636], [4.845, 2.131, 6.121], [5.746, 4.946, 5.885], [6.433, 3.72, 9.783], [9.084, 0.894, 12.548], [1.703, 10.051, 6.43], [1.011, 1.395, 10.487], [5.007, 8.626, 12.758], [8.113, 6.292, 11.87], [9.28, 5.994, 12.89], [5.318, 7.782, 7.758], [0.31, 5.913, 7.21], [3.46, 8.271, 6.084], [9.655, 8.418, 15.299], [8.858, 8.914, 8.909], [5.643, 9.071, 8.692], [2.579, 8.871, 11.018], [2.117, 8.838, 8.509], [7.311, 4.863, 5.42], [4.976, 3.59, 5.369], [1.847, 2.175, 7.713], [2.095, 8.552, 6.91], [9.466, 7.499, 9.502], [0.401, 9.518, 12.555], [7.892, 0.599, 10.127], [9.296, 1.217, 6.251], [2.805, 4.604, 12.57], [3.051, 3.887, 9.689], [4.357, 10.012, 9.01], [9.771, 6.56, 8.235], [8.419, 6.567, 10.313], [6.4, 3.652, 8.202], [5.002, 7.804, 6.158], [8.697, 2.614, 5.675], [0.203, 7.799, 10.513], [8.28, 0.032, 5.701], [10.432, 0.26, 10.044], [0.167, 0.719, 14.615], [4.093, 6.047, 10.892], [9.08, 0.016, 9.187], [7.744, 0.892, 11.712], [1.575, 7.284, 12.827], [6.719, 10.214, 6.106], [3.318, 1.574, 5.847], [5.481, 2.404, 7.631], [1.04, 1.502, 12.109], [0.084, 0.544, 13.027], [8.514, 4.124, 6.232], [2.401, 0.738, 9.963], [6.064, 8.851, 5.481], [6.387, 3.652, 11.367], [6.792, 10.216, 12.304], [1.253, 4.799, 7.942], [2.124, 5.46, 16.482], [6.216, 2.446, 21.808], [8.597, 7.339, 16.819], [7.681, 2.443, 23.2], [8.554, 1.63, 17.18], [4.993, 6.249, 17.9], [0.963, 5.946, 21.811], [0.964, 9.45, 21.808], [0.966, 2.449, 21.817], [8.939, 9.459, 21.61], [3.727, 7.7, 23.567], [3.796, 10.14, 17.525], [0.014, 3.83, 19.993], [8.892, 5.706, 15.497], [6.534, 4.192, 23.63], [3.69, 9.46, 21.611], [6.908, 1.834, 15.747], [1.983, 0.13, 19.586], [3.726, 4.198, 23.577], [5.103, 7.694, 22.101], [7.686, 5.943, 23.199], [5.148, 5.786, 13.98], [1.289, 7.699, 23.62], [8.942, 2.447, 21.618], [5.097, 0.696, 22.1], [9.531, 10.282, 16.036], [4.165, 8.295, 15.428], [7.71, 0.042, 15.168], [10.348, 0.699, 22.102], [5.062, 0.597, 19.963], [5.211, 6.518, 15.904], [3.75, 9.576, 19.507], [6.539, 7.694, 23.626], [3.712, 6.152, 19.359], [1.495, 2.16, 19.448], [7.686, 9.448, 23.196], [0.153, 9.506, 19.028], [10.132, 0.861, 19.874], [8.355, 3.058, 14.891], [2.436, 5.946, 23.196], [6.213, 9.445, 21.811], [2.434, 2.447, 23.205], [8.973, 4.198, 23.574], [9.03, 9.292, 17.811], [1.282, 0.696, 23.629], [8.858, 4.251, 18.033], [3.567, 5.038, 15.801], [1.925, 6.99, 15.889], [7.085, 3.094, 19.371], [8.973, 0.696, 23.575], [10.325, 6.741, 17.487], [4.87, 4.433, 19.85], [8.968, 2.521, 19.109], [6.53, 0.696, 23.626], [6.752, 7.844, 15.754], [3.724, 0.699, 23.573], [1.285, 4.2, 23.631], [10.351, 7.699, 22.098], [5.146, 2.472, 19.293], [2.571, 8.715, 16.734], [10.35, 4.196, 22.106], [0.015, 7.814, 20.005], [8.94, 5.949, 21.614], [8.978, 7.7, 23.567], [3.693, 5.944, 21.614], [2.435, 9.451, 23.195], [3.691, 2.451, 21.619], [5.098, 4.192, 22.105], [5.605, 2.315, 17.338], [6.214, 5.942, 21.815], [4.013, 3.832, 14.143], [4.716, 7.813, 20.02], [0.978, 4.72, 15.615], [2.628, 8.011, 18.581], [7.396, 4.719, 14.449], [0.94, 9.825, 17.078], [2.272, 5.339, 18.102], [9.831, 5.888, 19.286], [5.244, 0.607, 15.365], [5.902, 9.406, 14.714], [3.722, 6.92, 12.739], [4.813, 3.579, 11.763], [6.583, 5.048, 16.309], [3.861, 1.495, 16.585], [7.3, 7.623, 12.336], [0.441, 2.398, 17.867], [6.788, 4.977, 18.299], [3.084, 2.428, 15.076], [7.853, 6.577, 18.588], [3.24, 2.394, 18.513], [5.864, 3.172, 14.475], [0.094, 6.603, 14.492], [9.842, 3.577, 16.294]]}, "structure_after_r2SCAN": {"cell_angstrom": [10.5, 10.5, 29.0], "elements": "O O O O Si O Si O O O O O Si O O Si Si Si O Si Si O O O Si O Si O O Si O O O Si O O O O O Si Si O O Si O O O O O Si Si O O O O O O Si Si O Si O O O Si Si O O Si O O Si O Hf Hf O O O O O O O O O O O O Hf O O Hf Hf O O O Hf Hf O O Hf O Hf Hf O Hf Hf Hf Hf O O Hf O Hf O O O O O O O O O O Hf O O O O Hf Hf Hf Hf O O O O Hf O Hf O O Hf O O O Sc O O Lu O Sc Lu O O Sc O O Sc O O O O Lu Lu", "tags": "01001111001000010100011011110001001000001110110010001011111100011010110121211222221112211222122211121112112111222212111121112122211212222221211111111111111111111111", "positions_angstrom": [[7.958, 3.794, 7.729], [6.197, 8.549, 10.11], [5.118, 6.359, 5.429], [9.864, 5.05, 6.178], [2.854, 9.733, 9.651], [0.766, 2.866, 9.835], [3.481, 4.578, 11.036], [6.738, 2.112, 11.87], [9.252, 0.925, 7.88], [0.346, 1.408, 5.747], [7.105, 4.755, 12.02], [6.62, 9.999, 7.743], [1.799, 3.466, 8.691], [5.679, 4.941, 7.518], [5.818, 0.955, 5.57], [1.006, 8.42, 11.721], [1.825, 1.175, 6.425], [6.311, 8.559, 11.716], [1.164, 7.209, 6.636], [4.845, 2.131, 6.121], [5.746, 4.946, 5.885], [6.431, 3.672, 9.77], [8.993, 1.045, 12.406], [1.703, 10.051, 6.43], [0.997, 1.407, 10.498], [4.969, 8.499, 12.605], [8.099, 6.112, 11.737], [9.478, 5.834, 12.424], [5.318, 7.782, 7.758], [0.31, 5.913, 7.21], [3.46, 8.271, 6.084], [9.288, 8.223, 14.954], [8.858, 8.914, 8.909], [5.643, 9.071, 8.692], [2.453, 8.904, 11.033], [2.117, 8.838, 8.509], [7.311, 4.863, 5.42], [4.976, 3.59, 5.369], [1.847, 2.175, 7.713], [2.095, 8.552, 6.91], [9.383, 7.473, 9.494], [0.279, 9.595, 12.576], [7.843, 0.61, 10.039], [9.296, 1.217, 6.251], [2.555, 4.502, 12.393], [3.079, 3.897, 9.596], [4.357, 10.012, 9.01], [9.771, 6.56, 8.235], [8.252, 6.529, 10.175], [6.4, 3.652, 8.202], [5.002, 7.804, 6.158], [8.697, 2.614, 5.675], [0.064, 7.83, 10.544], [8.28, 0.032, 5.701], [10.416, 0.276, 10.043], [-0.187, 0.826, 14.594], [3.974, 6.082, 10.903], [9.072, 0.01, 9.177], [7.636, 0.809, 11.626], [1.405, 7.342, 12.847], [6.719, 10.214, 6.106], [3.318, 1.574, 5.847], [5.481, 2.404, 7.631], [0.984, 1.536, 12.124], [-0.066, 0.628, 12.985], [8.514, 4.124, 6.232], [2.395, 0.752, 9.98], [6.064, 8.851, 5.481], [6.253, 3.529, 11.329], [6.913, 9.989, 12.19], [1.253, 4.799, 7.942], [1.745, 5.086, 16.242], [5.75, 2.073, 21.458], [8.178, 7.046, 16.457], [7.215, 2.07, 22.85], [8.214, 1.225, 16.912], [4.671, 5.837, 17.738], [0.497, 5.573, 21.461], [0.498, 9.077, 21.457], [0.5, 2.076, 21.467], [8.473, 9.086, 21.26], [3.261, 7.327, 23.216], [3.42, 9.792, 17.16], [-0.336, 3.439, 19.632], [8.341, 5.723, 14.887], [6.067, 3.818, 23.28], [3.224, 9.087, 21.261], [6.539, 1.538, 15.502], [1.61, -0.261, 19.262], [3.26, 3.825, 23.227], [4.637, 7.321, 21.751], [7.22, 5.57, 22.849], [4.844, 5.524, 13.877], [0.822, 7.326, 23.269], [8.476, 2.074, 21.268], [4.631, 0.323, 21.75], [9.154, 9.977, 15.805], [3.788, 7.973, 15.022], [7.341, -0.247, 14.931], [9.881, 0.326, 21.752], [4.668, 0.228, 19.62], [4.82, 6.234, 15.778], [3.378, 9.214, 19.15], [6.073, 7.321, 23.276], [3.301, 5.776, 19.092], [1.167, 1.764, 19.181], [7.22, 9.075, 22.846], [-0.242, 9.158, 18.739], [9.733, 0.499, 19.556], [7.961, 2.785, 14.694], [1.97, 5.573, 22.846], [5.747, 9.072, 21.461], [1.968, 2.074, 22.855], [8.507, 3.825, 23.224], [8.647, 8.95, 17.509], [0.816, 0.323, 23.279], [8.66, 3.82, 17.533], [3.237, 4.615, 15.71], [1.727, 6.592, 15.59], [6.763, 2.83, 19.043], [8.507, 0.322, 23.225], [10.014, 6.427, 16.866], [4.413, 4.034, 19.588], [8.631, 2.198, 18.75], [6.064, 0.323, 23.275], [6.271, 7.651, 15.771], [3.258, 0.326, 23.223], [0.819, 3.827, 23.281], [9.885, 7.326, 21.748], [4.819, 2.128, 19.009], [2.175, 8.405, 16.373], [9.884, 3.822, 21.755], [-0.34, 7.414, 19.615], [8.474, 5.576, 21.264], [8.512, 7.327, 23.217], [3.227, 5.571, 21.264], [1.969, 9.078, 22.845], [3.225, 2.078, 21.269], [4.632, 3.819, 21.755], [5.256, 1.98, 17.073], [5.748, 5.569, 21.464], [3.641, 3.576, 13.948], [4.288, 7.446, 19.695], [0.602, 4.364, 15.352], [2.302, 7.637, 18.171], [6.96, 4.445, 14.279], [0.555, 9.488, 16.79], [1.733, 5.003, 17.888], [9.77, 5.479, 18.688], [4.863, 0.358, 15.08], [5.57, 9.144, 14.576], [3.52, 6.921, 12.793], [4.677, 3.582, 11.679], [6.273, 4.85, 16.119], [3.479, 1.206, 16.3], [7.234, 7.373, 12.313], [0.184, 1.906, 17.553], [6.538, 4.681, 18.06], [2.681, 2.12, 14.777], [7.71, 6.199, 18.255], [2.902, 2.041, 18.235], [5.454, 2.898, 14.316], [-0.199, 6.359, 14.308], [9.727, 2.826, 15.852]]}, "run_times": ["melt and quench of 2 cells with the learned potential PET-MAD, 64 runs (164 atoms): 2,068 to 5,318 s each on 4 vCPUs (AMD EPYC, Intel Xeon).", "r²SCAN relaxation, 128 runs (164 atoms): 130 to 958 s each on 16 vCPUs (AMD EPYC, Intel Xeon).", "HSE06 single point, 4 runs (164 atoms): 495 to 709 s each on 16 vCPUs (AMD EPYC)."]}